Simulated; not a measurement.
{"formula": "La2Pt2O7", "space_group": "Fd-3m", "property": "orbital make-up of the electronic states", "method": {"name": "r²SCAN, with Löwdin's projections of the states", "program": "our DFT code", "known_error": "In our tests on 61 crystals, our DFT code and VASP agreed within 0.05 eV on a centre and 1 point on a share nine times in ten, but another choice of orbitals often changes a share by 10 to 60% of itself, and typically moves a centre by 0.1 eV, or by 0.3 for an early metal's d and 0.7 for a metal's p."}, "notes": ["Our DFT code projects the states on free atoms' orbitals, made orthogonal by Löwdin's method, and our own script averages over energy, so counts and shares are approximate.", "A shell's centre is the mean energy of the middle 80% of its filled states, over all its element's atoms, and its marks are the means around their 10% and 90% points. Its count includes its share of the bonds, so a formally empty shell has one too.", "What a shell has below the lowest energy that is counted, as in the 2s bands of N, O and F, is left out, so its count can be short.", "Energies are from the valence-band top, and states are counted down to −12 eV. A shell may have gaps between its marks, so its centre is a mean and needn't be a level. Weight in a distant band can pull a mark far out, and the centre too.", "The shares of the highest filled and the lowest empty state are means over any states that are degenerate with them. Those within 0.3 eV can differ, since a flatter band nearby can outweigh that state.", "The rest of the states lies in shells that aren't named, such as most elements' outer s, or in no orbital, as between the atoms. Most metals' empty p shells aren't projected on, so their neighbours' counts and shares take in part of that weight.", "The d shell of La is wide enough to take in part of the neighbours' states, so its weight in the filled states can be too high.", "The f shell of La is empty in the free atom, so its count is mixed in from other states, and its weight in the filled states depends much on the projection.", "These states are calculated without spin–orbit coupling, which would split Pt 5d.", "The remaining notes are on the crystal's structure and ground state.", "In our tests on compounds of Rh, Ir, Pd, Pt or Au with oxygen or a halogen, the gap in r²SCAN was typically 30 to 50% narrower than HSE06's, which may itself be too wide."], "values": {"filled_shells": {"La 5d": {"electrons_per_atom": 1.1, "centre_eV": -3.73, "lower_mark_eV": -5.8, "upper_mark_eV": -1.5}, "La 4f": {"electrons_per_atom": 0.2, "centre_eV": -2.68, "lower_mark_eV": -4.7, "upper_mark_eV": -1.1}, "Pt 5d": {"electrons_per_atom": 7.7, "centre_eV": -3.63, "lower_mark_eV": -6.6, "upper_mark_eV": -0.6}, "O 2p": {"electrons_per_atom": 4.8, "centre_eV": -3.43, "lower_mark_eV": -6.3, "upper_mark_eV": -1.0}}, "shares_within_0.3_eV_of_the_valence_band_top_percent": {"O 2p": 49, "Pt 5d": 45, "La 5d": 2, "La 4f": 1, "the rest": 3}, "shares_within_0.3_eV_of_the_conduction_band_bottom_percent": {"Pt 5d": 53, "O 2p": 26, "La 5d": 9, "La 4f": 1, "the rest": 11}, "shares_of_the_highest_filled_state_percent": {"O 2p": 53, "Pt 5d": 42, "La 4f": 1, "La 5d": 1, "the rest": 3}, "shares_of_the_lowest_empty_state_percent": {"Pt 5d": 54, "O 2p": 22, "La 5d": 12, "the rest": 12}}, "structure": {"origin_choice": 2, "cell": {"a": 10.541}, "sites": [["La", "16c", 0, 0, 0], ["Pt", "16d", 0.5, 0.5, 0.5], ["O", "8a", 0.125, 0.125, 0.125], ["O", "48f", 0.4188, 0.125, 0.125]], "relaxed_in": "r²SCAN", "starting_structure": "a calculated one from the Materials Project"}, "ground_state": {"method": "r²SCAN", "program": "our DFT code", "energy_above_hull_meV_per_atom": 1, "magnetic_order": "none"}, "run_times": {"this_property": ["Our DFT code, r²SCAN single point with density of states (22 atoms, 4×4×4 k-mesh, 9×9×9 k-mesh for the density of states): 14 s on 16 vCPUs (AMD EPYC)."]}}